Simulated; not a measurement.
{"formula": "KSi2P3", "space_group": "C2/c", "property": "the gap and the moments in a hybrid functional", "method": {"name": "a hybrid functional, starting from the crystal as relaxed in r²SCAN", "program": "dft", "settings": {"hybrid": "r2SCANh"}, "run_in": "r²SCANh", "as_run": ["The DFT code calculated the crystal as relaxed in r²SCAN, with no atom moved, in r²SCANh, which has 10% exact exchange at every range, with the rest of exchange and correlation from r²SCAN."], "in_general": "Bands and any moments are made self-consistent in the hybrid from the ground state's magnetic order, with atoms held and without spin–orbit coupling. The less a crystal screens, the more exact exchange it needs. In our tests against 125 nonmagnetic solids' measured gaps, HSE06 was mostly nearer where PBE0 gave under 5 eV, which averaged 0.5 too wide. PBE0 was nearer above. Beyond 6.5 eV both fell short. The DFT code gives the levels and the moments, and our own scripts find the band edges among them."}, "notes": ["The DFT code calculated the crystal as relaxed in r²SCAN, with no atom moved, in r²SCANh, which has 10% exact exchange at every range, with the rest of exchange and correlation from r²SCAN."], "structure": {"cell": {"a": 10.17, "b": 10.169, "c": 21.15, "beta": 96.91}, "sites": [["K", "8f", 0.0791, 0.1877, 0.0678], ["K", "8f", 0.1703, 0.4371, 0.432], ["Si", "4e", 0, 0.0605, 0.25], ["Si", "4e", 0, 0.5643, 0.25], ["Si", "8f", 0.0311, 0.1876, 0.874], ["Si", "8f", 0.2191, 0.4376, 0.6265], ["Si", "8f", 0.2481, 0.1876, 0.75], ["P", "8f", 0.0786, 0.3129, 0.5637], ["P", "8f", 0.1019, 0.4306, 0.185], ["P", "8f", 0.1155, 0.0554, 0.6838], ["P", "8f", 0.1345, 0.1942, 0.3151], ["P", "8f", 0.1487, 0.3197, 0.8162], ["P", "8f", 0.1719, 0.0624, 0.9364]], "relaxed_in": "r²SCAN", "starting_structure": "a measured one from the Crystallography Open Database"}, "values": {"band_gap_by_r²SCANh_in_eV": 1.73}, "notes_on_the_results": {"notes": ["Band gap (r²SCANh): 1.73 eV, indirect, from a point near k = (0.27, 0.27, 0) to Γ. At their nearest, the two edges' k-points lie 0.23 Å⁻¹ apart. The least direct gap is 1.83 eV, at Γ. r²SCAN's own gap is 1.23 eV, and its least direct gap is 1.33 eV. Here k is in the reciprocal axes of the conventional cell."]}, "run_times": {"this_calculation": ["r²SCANh single point with band energies (48 atoms, 9 k-points, bands at 6 k-points): 90 s on 32 vCPUs (AMD EPYC)."]}}